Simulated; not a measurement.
{"formula": "NbNiTe5", "space_group": "Cmcm", "property": "Seebeck coefficient against doping and temperature", "of": {"carriers": "electrons"}, "method": {"name": "Boltzmann equation at a constant relaxation time, on r²SCAN's bands with spin–orbit coupling and without rVV10", "program": "The DFT code and BoltzTraP2 26.3.1", "known_error": "In our tests on six undoped semimetals at 300 K, it had the wrong sign in four, and missed the measured coefficients by 9 to 177 μV/K. In later tests with the DFT code on ScAs and WSi₂, whose bands overlap by over 1 eV, it had the right signs, and missed their small coefficients by up to 7 μV/K. Our only test on a doped crystal whose bands overlap by over 0.1 eV in r²SCAN was Cu₃SbSe₄, which is really a semiconductor, and there it missed measured coefficients by up to 340 μV/K. Our checks add no k-points between the lines that a note describes, so a value can occasionally be off by several times what they show, above all where many bands cross near an edge, as in a supercell."}, "notes": ["Each mass is that of one parabolic band with as many electrons and the same conductivity or Seebeck coefficient. Those are of the electrons alone, and count the undoped crystal's own among them.", "The values without an axis are for grains of all orientations side by side.", "While one sign of carrier conducts, the coefficient depends on how the relaxation time changes with energy, and not on its length. The second set of values has scattering in proportion to the density of states, which in doped crystals missed measurements by more, nearly always falling short, and sometimes had the wrong sign. Among undoped semimetals it had the measured sign in CoSi, NbP, NbAs, TaAs and ScAs, but on r²SCAN's bands not in Fe₂VAl.", "Doping only moves the Fermi level in the static crystal's bands, which is crude at 10²¹ per cm³. Phonon drag and polarons are left out, and whether the crystal can be so doped or so heated isn't calculated."], "caution": "Some of these results are doubtful; see the notes after them.", "values": {"net_doping_per_cm3": [1e+18, 1e+19, 1e+20, 1e+21], "seebeck_coefficient_microvolt_per_K": {"300 K": [-1, -1, 0, 1], "600 K": [-1, -1, -1, -3], "900 K": [-3, -3, -3, -5]}, "seebeck_coefficient_with_scattering_by_density_of_states_microvolt_per_K": {"300 K": [2, 2, 2, 4], "600 K": [-1, -1, 0, 5], "900 K": [-5, -5, -4, 3]}, "seebeck_coefficient_by_axis_microvolt_per_K": {"a": {"300 K": [2, 2, 2, 4], "600 K": [4, 4, 4, 8], "900 K": [7, 7, 8, 13]}, "b": {"300 K": [16, 16, 16, 6], "600 K": [23, 23, 23, 11], "900 K": [29, 29, 28, 17]}, "c": {"300 K": [-11, -11, -10, -4], "600 K": [-21, -21, -21, -28], "900 K": [-35, -35, -36, -46]}}, "conductivity_over_relaxation_time_1e18_per_ohm_m_s": {"300 K": [140, 140, 140, 140], "600 K": [140, 140, 140, 140], "900 K": [140, 140, 140, 140]}, "conductivity_over_relaxation_time_by_axis_1e18_per_ohm_m_s": {"a": {"300 K": [280, 280, 280, 270], "600 K": [280, 280, 280, 270], "900 K": [280, 280, 280, 270]}, "b": {"300 K": [29, 29, 29, 25], "600 K": [30, 30, 29, 26], "900 K": [31, 31, 30, 28]}, "c": {"300 K": [120, 120, 120, 120], "600 K": [120, 120, 120, 130], "900 K": [120, 120, 120, 140]}}, "undoped_seebeck_coefficient_microvolt_per_K": {"300 K": -1, "600 K": -1, "900 K": -3}, "undoped_seebeck_coefficient_with_scattering_by_density_of_states_microvolt_per_K": {"300 K": 2, "600 K": -1, "900 K": -5}, "undoped_seebeck_coefficient_by_axis_microvolt_per_K": {"a": {"300 K": 2, "600 K": 4, "900 K": 7}, "b": {"300 K": 16, "600 K": 23, "900 K": 29}, "c": {"300 K": -11, "600 K": -21, "900 K": -35}}, "undoped_conductivity_over_relaxation_time_1e18_per_ohm_m_s": {"300 K": 140, "600 K": 140, "900 K": 140}, "undoped_conductivity_over_relaxation_time_by_axis_1e18_per_ohm_m_s": {"a": {"300 K": 280, "600 K": 280, "900 K": 280}, "b": {"300 K": 29, "600 K": 30, "900 K": 31}, "c": {"300 K": 120, "600 K": 120, "900 K": 120}}, "undoped_carriers_of_each_sign_per_cm3": {"300 K": 2.9e+21, "600 K": 2.9e+21, "900 K": 3e+21}, "fermi_level_above_the_conduction_band_bottom_eV": {"300 K": [1.12, 1.13, 1.13, 1.22], "600 K": [1.12, 1.13, 1.13, 1.22], "900 K": [1.13, 1.13, 1.13, 1.22]}, "conductivity_mass_in_electron_masses": {"300 K": [1.8, 1.8, 1.8, 1.9], "600 K": [1.8, 1.8, 1.8, 1.8], "900 K": [1.7, 1.7, 1.7, 1.7]}, "seebeck_mass_in_electron_masses": {"300 K": [0.47, 0.47, null, null], "600 K": [0.61, 0.62, 0.65, 1.3], "900 K": [0.83, 0.84, 0.88, 1.3]}, "highest_power_factor_over_relaxation_time_1e10_W_per_m_K2_s": {"300 K": null, "600 K": null, "900 K": 0.43}, "doping_at_that_power_factor_per_cm3": {"300 K": null, "600 K": null, "900 K": 1e+21}, "seebeck_coefficient_at_that_power_factor_microvolt_per_K": {"300 K": null, "600 K": null, "900 K": -5}, "overlap_of_these_bands_eV": 2.01}, "structure": {"cell": {"a": 3.683, "b": 13.386, "c": 15.109}, "sites": [["Ni", "4a", 0, 0, 0], ["Nb", "4c", 0, 0.4891, 0.25], ["Te", "4c", 0, 0.8293, 0.25], ["Te", "8f", 0, 0.1006, 0.1441], ["Te", "8f", 0, 0.3957, 0.0743]], "relaxed_in": "r²SCAN+rVV10", "starting_structure": "a calculated one from the Materials Project"}, "ground_state": {"method": "r²SCAN+rVV10", "program": "dft", "energy_above_hull_meV_per_atom": 0, "magnetic_order": "none"}, "notes_on_the_results": {"notes": ["The undoped crystal's own electrons and holes change the coefficient by 10 μV/K or more up to 10²⁰ per cm³ at 300 K, up to 10²⁰ at 600 K and up to 10²¹ at 900 K, and the second set's often at heavier doping and lower temperature too. Those values hang on the overlap, and on giving electrons and holes the same relaxation time. r²SCAN can close a real gap. HSE06 gives these bands no gap.", "The bands have an overlap of 2.01 eV, against an overlap of 1.89 eV without spin–orbit coupling. A narrow gap or an overlap can change much with the method, and these results with it.", "The sums count the calculated bands' states within 1.2 eV of the band edges, with BoltzTraP2's limit on the Fermi function's argument (fd._FD_XMAX) set to 60. For the second set, our script finds the mean squared velocity at each energy in bins of 0.005 meV, on up to eight randomly shifted k-meshes.", "BoltzTraP2 interpolated the bands from 2,396 k-points that symmetry leaves distinct, and misses further points in and around the overlap by about 3 meV. The crystal's lattice planes lie up to 15.1 Å apart, so each k-point near a band edge was put on a line of 12 across the zone, at right angles to those planes. As a check, the sums were repeated with lines of half as many, and with a Fourier series that is smoother from one line to the next, and on a coarser mesh of the interpolated bands, each time with other random shifts. That changes the given tables of Seebeck coefficients and conductivities by 2% or less, with a coefficient's size taken as at least 86 μV/K and at most 500. Any that it changes by over 5%, or doesn't give, is null, as is an axis's coefficient wherever its conductivity is. So is any mass or power factor that rests on one, or itself changes by over 10%, or whose best doping isn't settled.", "If the real crystal has a gap, even HSE06 may leave it too narrow or closed, since the structure was relaxed without one, which can move the bonds that set it.", "The undoped values hang on the overlap, and the coefficient above all on the assumption that electrons and holes have the same relaxation time. At 300 K the two sets disagree even in its sign, so the bands alone don't settle it.", "The highest power factor is sought among the dopings of 10¹⁷ to 10²¹ per cm³ that give the coefficient the carriers' own sign, and leave the Fermi level within 0.5 eV of the overlap. At 900 K it is still rising at one of those limits. At 900 K its coefficient is under 100 μV/K in size, so the carriers' own conduction of heat would leave a poor thermoelectric."]}, "run_times": {"this_property": ["r²SCAN single point (14 atoms, 24 k-points): 11 s on 4 vCPUs (AMD EPYC).", "r²SCAN single point (14 atoms, 324 k-points): 17 s on 16 vCPUs (AMD EPYC).", "r²SCAN single point with band energies (14 atoms, 225 k-points, bands at 124 k-points): 26 s on 16 vCPUs (AMD EPYC).", "r²SCAN+SOC single point with band energies, 7 runs (14 atoms, 160 k-points): from 64 s (bands at 40 k-points) to 2.0 min (bands at 132 k-points) on 16 vCPUs (AMD EPYC), summing to 12 min.", "r²SCAN+SOC single point with band energies, 10 runs (14 atoms, 160 k-points): from 2.5 min to 11 min (both of those: bands at 162 k-points) on 16 vCPUs (Intel Xeon), summing to 49 min.", "BoltzTraP2, band interpolation and Boltzmann transport, 2 runs (14 atoms, 28 bands): 3.6 min (2,396 irreducible k-points) and 3.6 min (1,979 irreducible k-points) on 16 vCPUs (Intel Xeon).", "BoltzTraP2, band interpolation and Boltzmann transport, 2 runs (14 atoms, 28 bands, 2,396 irreducible k-points): 2.3 to 3.8 min each on 4 vCPUs (AMD EPYC).", "Together these used 19 vCPU-hours."]}}